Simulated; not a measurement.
{"formula": "Sr2InTaO6", "space_group": "C2/m", "property": "surface energy and band edges", "of": {"face": "(0 0 1)", "terminations": ["half a plane of O, with In at 0.87 Å beneath it as cut", "half a plane of O, with Sr at 0.35 Å beneath it as cut"]}, "method": {"name": "r²SCAN on a slab, with HSE06 for the band edges that are marked so", "program": "dft", "known_error": "We haven't tested such a face's values against measurement."}, "notes": ["The surface stress is rough: in our test on one face of a metal, it went from 0.8 to 1.9 N/m with the mesh and the thickness.", "The cut leaves half of one plane on each side, and a face that ends in a whole plane can have very different values.", "The cut breaks 22.8 Sr–O (2.50 to 3.16 Å), 8.8 In–O (2.15 Å) and 1.8 Ta–O (1.99 Å) bonds per nm², for the two new faces together.", "The slab's two sides differ, so its energy and stress are their means, and any pair of numbers is in the order of the terminations.", "The slab is bare and stoichiometric. A learned potential (PET-OMat) chose its cut and starting positions, from which r²SCAN relaxed it, with its middle held. A reconstruction may have been missed.", "The values leave out spin–orbit coupling.", "The remaining notes are on the crystal's structure and ground state.", "In a wide-gap oxide of Ti, V, Nb, Ta, Mo or W, the gap in r²SCAN is typically 0 to 15% below the measured edge of absorption, by our tests."], "caution": "Some of these results are doubtful; see the notes after them.", "structure": {"cell": {"a": 9.923, "b": 5.746, "c": 5.785, "beta": 125.39}, "sites": [["Sr", "4i", 0.2495, 0, 0.7412], ["In", "2a", 0, 0, 0], ["Ta", "2d", 0, 0.5, 0.5], ["O", "4i", 0.261, 0, 0.1848], ["O", "8j", 0.0415, 0.2585, 0.3029]], "relaxed_in": "r²SCAN", "starting_structure": "a calculated one from the Materials Project", "slab": {"atoms": 100, "thickness_A": 23.6, "surface_cell": {"a": 5.73, "b": 9.95, "gamma": 90.1}}}, "values": {"mean_surface_energy_J_per_m2": 1.77, "ionisation_energy_eV": null, "electron_affinity_eV": null, "mean_tensile_surface_stress_averaged_over_directions_N_per_m": 0.1, "outer_atoms_move_out_from_slab_middle_A": [{"O": -0.07}, {"O": -0.12}]}, "ground_state": {"method": "r²SCAN", "program": "dft", "energy_above_hull_meV_per_atom": 0, "magnetic_order": "none"}, "notes_on_the_results": {"notes": ["Those differ slightly, which adds to the error of any difference between the runs, and can by itself fail a check.", "Once relaxed, the slab seems to have an electric field inside, which tilts its levels from one face to the other. So its levels are unreliable, and aren't given as values.", "Relaxing moves O atoms by up to 1.0 Å, so the values are of a face that has rearranged, and may no longer end as it was cut.", "The slab has no gap, because its faces have states of their own or charge passes between them. Moments or a larger reconstruction could open a gap and lower the energy.", "Another cut of this face gives 1.68 J/m²."]}, "run_times": {"this_property": ["The learned potential PET-OMat, first guess at the structure, which DFT may not use (10 atoms): 9 s on 4 vCPUs (Intel Xeon).", "The learned potential PET-OMat, screening and relaxations of candidate slabs, 3 runs (at most 128 atoms): from 83 s (1 face) to 16 min (12 faces) on 16 vCPUs (AMD EPYC), summing to 22 min.", "r²SCAN relaxation in a fixed cell, 11 runs (cell with vacuum): from 19 s (30 atoms, 9 k-points, 4 steps) to 11 min (100 atoms, 28 k-points, 7 steps) on 16 vCPUs (AMD EPYC), summing to 20 min.", "r²SCAN single point, 20 runs: from 9 s (20 atoms, 72 k-points) to 11 min (100 atoms, 60 k-points, cell with vacuum) on 16 vCPUs, summing to 37 min.", "r²SCAN single point, 4 runs: from 10 s (10 atoms, 96 k-points) to 41 s (30 atoms, 9 k-points, cell with vacuum) on 4 vCPUs (AMD EPYC), summing to 78 s.", "r²SCAN single point with band energies, 4 runs (cell with vacuum): from 65 s (60 atoms, 12 k-points, bands at 29 k-points) to 3.3 min (100 atoms, 8 k-points, bands at 22 k-points) on 16 vCPUs (AMD EPYC), summing to 7.8 min.", "r²SCAN single point with band energies, 2 runs (10 atoms, bands at 1 k-point): 7 s (48 k-points) and 7 s (60 k-points) on 4 vCPUs (AMD EPYC).", "HSE06 single point with band energies (10 atoms, 48 k-points, bands at 4 k-points): 13 s on 16 vCPUs (AMD EPYC).", "HSE06 single point, 4 runs (cell with vacuum): from 5.1 min (30 atoms, 9 k-points) to 1.9 h (60 atoms, 6 k-points) on 16 vCPUs (AMD EPYC), summing to 2.5 h.", "HSE06 single point (60 atoms, 12 k-points, cell with vacuum): 3.8 min on 16 vCPUs (AMD EPYC).", "Together these used 64 vCPU-hours.", "These runs were for 5 cuts of its faces together."]}}